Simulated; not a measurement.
{"formula": "Au4ZnIn", "space_group": "Imma", "property": "Bader charges", "method": {"name": "r²SCAN, with Bader's analysis of the density", "program": "our DFT code", "known_error": "In our tests on over 100 crystals, our DFT code's and VASP's mean charges of an element differed by 0.01 e in the median, and by about 0.3 e at most, in perchlorates, where our DFT code's match a calculation with all the electrons."}, "notes": ["A Bader charge is not an oxidation state: in a salt it's usually smaller, and in an alloy it also counts how the atoms share the space.", "Our own script averages the atoms' charges, and gives any maximum of the density on a bond between two like atoms of a non-metal or metalloid to those atoms.", "Electrons between the atoms, as in an electride, count as an atom's unless the density has a maximum there.", "The values leave out spin–orbit coupling."], "structure": {"cell": {"a": 4.638, "b": 17.213, "c": 5.437}, "sites": [["Au", "8h", 0, 0.0778, 0.4205], ["Au", "8h", 0, 0.1603, 0.9159], ["Zn", "4a", 0, 0, 0], ["In", "4e", 0, 0.25, 0.4429]], "relaxed_in": "r²SCAN", "starting_structure": "a calculated one from the Alexandria database"}, "values": {"mean_charges_e": {"Au": -0.36, "Zn": 0.7, "In": 0.75}, "mean_basin_volumes_Å3": {"Au": 19.9, "Zn": 11.8, "In": 16.9}}, "ground_state": {"method": "r²SCAN", "program": "our DFT code", "energy_above_hull_meV_per_atom": 45, "magnetic_order": "none"}, "run_times": {"this_property": ["Our DFT code, r²SCAN single point with Bader charges (12 atoms, 405 k-points): 92 s on 4 vCPUs (Intel Xeon)."]}}